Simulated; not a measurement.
{"formula": "MgMoO4·H2O", "space_group": "P-1", "property": "point defect", "of": {"defect": "Mo on Mg's site"}, "method": {"name": "HSE06 supercell at one k-point, with the atoms held where r²SCAN left them after a search in PBEsol, and corrected for its size", "program": "VASP 6.6.1, with our DFT code for the band gap and the permittivities, and pydefect 0.10.1 for the correction"}, "notes": ["Charges from +4 to −2 were calculated, in a supercell of 90 atoms whose images lie 9.8 Å apart. There, at one mean-value k-point, away from Γ, VASP relaxed 32 defect structures with PBEsol, and then, with r²SCAN, the best at each charge that the defect held. A relaxation stops, often at its first step in the second functional, once it is predicted to gain under 4 meV more in the first or 8 meV in the second, and that gain is counted. One that runs out of steps may have up to 50 meV left. The size correction (after Kumagai and Oba) uses a static permittivity of 5.4 to 7.4 by axis.", "Where Mo has a partly filled d or f shell, its levels are less sure, since its structures and spins come from semilocal functionals, and a hybrid too can misplace such a shell.", "Each charge's spin was chosen at a k-point that splits degenerate levels, and in PBEsol unless another came close there, so a higher one may be the true one. Only the nearest neighbours are listed, so longer bonds may be left out.", "The remaining notes are on the crystal's structure and ground state.", "In a wide-gap oxide of Ti, V, Nb, Ta, Mo or W, the gap in r²SCAN is typically 0 to 15% below the measured edge of absorption, by our tests."], "caution": "Some of these results are doubtful; see the notes after them.", "values": {"host_band_gap_eV": 5.69, "stable_charges": null, "transition_levels": [{"charges": "+4/+3", "above_valence_band_eV": null, "below_conduction_band_eV": null}, {"charges": "+3/+2", "above_valence_band_eV": null, "below_conduction_band_eV": null}, {"charges": "+2/+1", "above_valence_band_eV": 2.51, "below_conduction_band_eV": 3.18}, {"charges": "+1/0", "above_valence_band_eV": 4.8, "below_conduction_band_eV": 0.89}, {"charges": "0/-1", "above_valence_band_eV": 5.44, "below_conduction_band_eV": 0.25}]}, "structure": {"cell": {"a": 5.656, "b": 5.832, "c": 6.889, "alpha": 100.8, "beta": 95.12, "gamma": 106.34}, "sites": [["Mg", "2i", 0.1405, 0.2092, 0.1937], ["Mo", "2i", 0.2449, 0.3787, 0.7489], ["O", "2i", 0.1202, 0.1386, 0.8758], ["O", "2i", 0.1428, 0.2687, 0.4944], ["O", "2i", 0.1425, 0.6342, 0.8303], ["O", "2i", 0.4085, 0.0295, 0.2173], ["O", "2i", 0.4243, 0.5292, 0.2066], ["H", "2i", 0.3691, 0.8525, 0.1895], ["H", "2i", 0.424, 0.9057, 0.8126]], "relaxed_in": "r²SCAN", "starting_structure": "a measured one from the Crystallography Open Database"}, "ground_state": {"method": "r²SCAN", "program": "our DFT code", "energy_above_hull_meV_per_atom": 0, "magnetic_order": "none"}, "notes_on_the_results": {"notes": ["VASP then ran HSE06 on seven of the defect's structures and on the perfect cell, with the atoms held. Those are the states that were stable in r²SCAN or might become so, with any other spin that lay lowest in PBEsol but that neither of the two could hold, and the hybrid hasn't tested any other charge. The valence-band top is the perfect cell's highest level, moved by r²SCAN's step from its k-point to the true top, and the gap of 5.7 eV is HSE06's by our DFT code.", "The study in r²SCAN has these doubts. At a charge of +4, but for the move of the valence-band top to HSE06's, holes are bound hardly more deeply than in the perfect crystal, if at all, and may lie on the host. So that charge isn't counted. A separate search, for the crystal's doping limits, found this defect lower, with a formation energy at the valence-band top of −6.54 eV at a charge of +4. So which charges are stable isn't settled, nor is any level or energy that this undercuts. Whether a charge more positive than +3 is stable isn't known, since that turns on an energy that this method can't give. The hybrid ran only on its structures, so a level beside a charge of +4 and +3 isn't settled here either.", "As the Fermi level rises through the gap, the defect's charge seems to go from +4 to +3, then +2, then +1, then 0, then −1. (+4/+3) isn't settled, and came out 0.33 eV above the valence-band top and 5.36 eV below the conduction-band bottom. (+3/+2) isn't settled, and came out 1.45 eV above the valence-band top and 4.24 eV below the conduction-band bottom. (+2/+1) lies 2.51 eV above the valence-band top and 3.18 eV below the conduction-band bottom. (+1/0) lies 4.80 eV above the valence-band top and 0.89 eV below the conduction-band bottom. (0/−1) lies 5.44 eV above the valence-band top and 0.25 eV below the conduction-band bottom.", "Counting from the valence-band top, the study from r²SCAN's energies, in the same gap, has (+4/+3) at 0.61 eV; (+3/+2) at 1.55 eV; (+2/+1) at 2.53 eV; (+1/0) at 4.60 eV; (0/−1) at 5.25 eV. Not all of that study's levels are settled.", "At a charge of +4, it has 6 O at 1.81 to 2.17 Å, where Mg had 6 O at 2.03 to 2.14 Å, and 2 H atoms have moved 0.8 to 0.9 Å off their sites. At a charge of +3, with one unpaired electron and 80% of the atoms' spin on one Mo, it has 6 O at 1.85 to 2.17 Å, where Mg had 6 O at 2.03 to 2.14 Å, and 3 H atoms have moved 0.8 Å off their sites. At a charge of +2, with two unpaired electrons and 85% of the atoms' spin on one Mo, it has 6 O at 1.89 to 2.18 Å, where Mg had 6 O at 2.03 to 2.14 Å, and 2 H atoms have moved 0.8 Å off their sites. At a charge of +1, with three unpaired electrons and 83% of the atoms' spin on one Mo, it has 6 O at 2.01 to 2.16 Å, where Mg had 6 O at 2.03 to 2.14 Å, and 2 H atoms have moved 0.7 Å off their sites. At a charge of 0, with two unpaired electrons and 75% of the atoms' spin on one Mo, it has 6 O at 2.00 to 2.16 Å, where Mg had 6 O at 2.03 to 2.14 Å.", "At a charge of −1, HSE06 leaves a force of 1.5 eV/Å, net of any in the perfect cell, on an atom, so that state might gain up to some tenths of an eV by relaxing.", "In r²SCAN another spin lay about as low at a charge of 0 and −1. The hybrid may not have been run with that spin, so such a charge may be more stable than it seems here.", "In the study in r²SCAN, the last electron at a charge of −1 is bound hardly more deeply, if at all, than one that traps itself in the perfect crystal, which gains 1.00 eV with its self-interaction avoided. So it may belong or pass to the host, and that charge may not be stable. In such a compound of Mo, HSE06's gap may be too wide as well as too narrow, and the levels' depths err with it."], "on_the_method": {"known_error": "This sort of defect wasn't checked systematically, but donors' levels deeper than 0.1 eV were 0.3 eV from measured ones on average, and anion vacancies' 0.5 eV."}}, "run_times": {"this_property": ["Our DFT code, r²SCAN single point (18 atoms, 48 k-points): 9 s on 4 vCPUs (AMD EPYC).", "Our DFT code, HSE06 single point with band energies (18 atoms, 30 k-points, bands at 4 k-points): 66 s on 16 vCPUs (AMD EPYC).", "Our DFT code, r²SCAN single point with band energies (18 atoms, 100 k-points, bands at 4 k-points): 9 s on 16 vCPUs (AMD EPYC).", "Our DFT code, r²SCAN DFPT Γ-point phonons, permittivity and Born charges with their ground state (18 atoms, 48 k-points, further k-points of its own for the field's response): 34 s on 16 vCPUs (AMD EPYC).", "pydefect, finite-size charge corrections, 38 runs: 2 to 3 s each on 4 vCPUs (AMD EPYC), summing to 87 s.", "Its runs, timed or not, include those on the perfect crystal, and the semilocal search for the defect's structures."]}}